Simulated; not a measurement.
{"formula": "CaSnO3", "space_group": "Pnma", "property": "core-level shift in X-ray photoemission", "of": {"line": "Sn 3d", "reference": "white tin, in space group 141"}, "method": {"name": "r²SCAN without spin–orbit coupling, with a core electron taken out of one atom in a supercell of 80 atoms, and the valence electrons relaxed (ΔSCF). Our own script subtracts the reference crystal's result", "program": "VASP 6.6.1, with our DFT code and pydefect 0.10.1 for a charged supercell's images", "known_error": "In our tests on 16 lines of oxides with a gap, 11 shifts were 0.4 to 1.5 eV above the measured ones, by 1.1 on average, and the others, which were Ti's and those of the narrow-gap Bi₂O₂Se, were up to 0.8 below them."}, "notes": ["The hole leaves the supercell charged. The screening part includes a correction of +0.53 eV for its periodic images, with the electrons' permittivity of 3.9 to 4.0 that our DFT code gives in r²SCAN.", "Counted from the valence band's top, as the known error's measurements of such crystals are too, a shift tells as much of that top as of the atom's charge. Counted from the Fermi level, as most spectra are, the line would lie higher by up to that top's real distance from the conduction band. The top is r²SCAN's, whose error differs between kinds of state, so a small shift between two crystals with unlike tops may be the functional's.", "A positive shift is a higher binding energy than the reference's. The initial-state part is from the level's depth in the ground state, and the screening part is positive where the hole is screened less well than in the reference. Satellites, vibrations and surfaces are left out.", "The level's depth is from the crystal's own cell, and the screening part from two runs of the supercell with the same settings, with the hole and without. There the hole's atom is a species of its own, and the others may have softer PAW files.", "The reference was calculated at its measured structure.", "The remaining notes are on the crystal's structure and ground state.", "The gap in r²SCAN is typically 20 to 30% too narrow, by our tests."], "structure": {"cell": {"a": 5.684, "b": 7.894, "c": 5.513}, "sites": [["Ca", "4c", 0.0533, 0.25, 0.4859], ["Sn", "4a", 0, 0, 0], ["O", "4c", 0.4614, 0.25, 0.6036], ["O", "8d", 0.2013, 0.5543, 0.6979]], "relaxed_in": "r²SCAN", "starting_structure": "a measured one from the Crystallography Open Database"}, "values": {"binding_energy_from_the_valence_band_top_eV": 484.01, "binding_energy_shift_eV": -0.89, "initial_state_part_eV": -2.69, "screening_part_eV": 1.8, "counted_from": "the valence band's top", "reference_counted_from": "the Fermi level"}, "ground_state": {"method": "r²SCAN", "program": "our DFT code", "energy_above_hull_meV_per_atom": 0, "magnetic_order": "none"}, "run_times": {"this_property": ["Our DFT code, r²SCAN DFPT permittivity and Born charges with their ground state (20 atoms, 36 k-points, further k-points of its own for the field's response): 19 s on 16 vCPUs (AMD EPYC).", "pydefect, image-charge correction: 1 s on 4 vCPUs (Intel Xeon).", "Its runs, timed or not, include those on its reference."]}}